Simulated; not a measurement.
{"property": "capture of carriers at a defect's level", "host": "SiGe, ordered as zinc blende (the real alloy is random)", "formula": "SiGe", "space_group": "F-43m", "defect": "an interstitial B", "symbol": "B_i", "level": "(0/-1)", "method": "Every value is calculated by DFT, and not measured, in our plane-wave PAW DFT code. Each is under its method's name: the screened hybrid HSE06; DD-r²SCAN, which is r²SCAN with a share of 1/ε∞ = 0.081 of unscreened exact exchange; the middle-range hybrid HISS; or plain r²SCAN, whose gap is too narrow. The cell has 216 sites, on r²SCAN's lattice, with a shifted 2×2×2 k-mesh and smooth cutoffs centred on 360 eV (HSE06 and HISS) and 390 eV (DD-r²SCAN and r²SCAN). The defect's runs and the band edges take large frozen cores for Ge. Each charge's start came from a search of many sites, shapes and spins in r²SCAN and HSE06. HSE06 relaxed those starts. To find two states that a downhill path joins, one charge's structure is then given the other charge and relaxed. Each method relaxed both states at those spins, and followed each along the line through the minima, with closed shells kept unpolarised. Lower electronic states were searched for at both minima's structures, and not at the other points. The points take a looser SCF tolerance than the default, which moved a test's energy by under 0.2 meV. Where the carrier leaves its orbital on the defect, the difference of the two curves is extended as a straight line. Levels have Kumagai and Oba's correction (Phys. Rev. B 89, 195205), and count from that method's own band edges. Cross-sections follow Alkauskas, Yan and Van de Walle (Phys. Rev. B 90, 075202), on each method's anharmonic curves. All take HSE06's electron–phonon coupling with the bands within 26 meV of the edge, uncorrected for the cell's charge, and a point charge's Sommerfeld factor at HSE06's harmonic mean mass. That analysis is by our own code. There is no spin–orbit coupling, dispersion term, vibrational entropy or narrowing of the gap by vibrations.", "lab_check": {"result": "This kind missed most of the marks that were set before it was compared with measurements. Only its levels passed. The figures are HSE06's, mostly for Si, Ge and GaN, and no gate oxide or silicon nitride was checked.", "levels": "Passed in HSE06 and DD-r²SCAN, and missed in the other two. 55 of 57 were found, and missed by 0.13 eV on average (10% of the gap), and by up to 0.67. DD-r²SCAN's missed by 0.13, HISS's by 0.18 and r²SCAN's by 0.28. Differences within a host missed by 0.14 eV, which is 90% of their mean size, though those over 0.2 eV had the right sign in 93% of pairs. The only three in oxides (Ga₂O₃ and ZnO) were all about 0.4 eV too shallow (34 to 71% of their depth). HSE06's gaps of GaN and AlN are 8% too narrow, and the other hybrids' 5 to 16% too wide. Oxides' gaps may be further off.", "relaxation_energies": "Missed. 20 were too large by 0.17 eV on average (53% of the measured mean), as an offset and not a factor, and the other hybrids' were larger still. In GaN about 0.07 eV of that comes from how the measured ones are defined. Changes within a host were good to 28%, and those over 0.1 eV had the right sign in 96% of pairs. Ten phonon energies were 37% too low, largely as they leave out the ions beyond the cell.", "light": "Missed. All 16 energies were too low, by 0.45 eV on average (17%; DD-r²SCAN's missed by 12% and HISS's by 11%) and by up to 1.3 in ZnO, though changes over 0.2 eV within a host all had the right sign. Ten widths in GaN were within 11% on average, but their order was unreliable.", "cross_sections": "Missed badly. 30 of 44 got a value. The 16 that release under three times their relaxation energy were off by a median factor of 10, and by up to 10⁵. The other 14 were off by a median factor of about 6,000, and by up to 10¹⁰ or more, nearly all too low, as were all 7 at attractive centres.", "barriers": "Missed. The cross-sections' own had a value for only 11, which missed by 0.02 eV on average, or as much as their size. Of the 16 classical barriers on the curves, 8 were under 0.1 eV, and the rest were 0.12 to 2.3 eV. So a high barrier or a small cross-section here doesn't show that the real capture is slow."}, "known_error": "A random sample, of 69 levels of 25 defects, was repeated in HSE06 in a cell about twice as large, at one k-point. In gaps over 2 eV the levels moved by 0.3% of the gap on average, the relaxation energies by 1.5% of their mean and the barriers by 5% of theirs. In narrower gaps those were 1.3%, 7% and 27%, the last mostly in a few cases. Cross-sections typically moved under twofold, but at worst by over 10⁵ (in Ge). By the later, fuller set of those repeats, about one in nine distances between the minima, and one in seven Huang–Rhys factors, moved by 10% or more. Searching 26 crossings in all coordinates changed their barriers by about 20% of their mean, and lowered 5 by over 0.1 eV. In a small cell, VASP's HSE06 repeated 172 sums of the two relaxation energies to 0.3% of their mean in the wider gaps, and to 0.5% in the narrower. In one more it ended in another electronic state, and was 55% higher. A barrier that rests on an extended curve is rough. Searching 47 defects again, with three times the random moves, found a state that was over 0.1 eV lower at 5 of their 154 stable charges (3%), all in oxides.", "definitions": "Q is the mass-weighted distance along the straight line from the higher charge's minimum (x = 0) to the lower's (x = 1). A charge's relaxation energy is its energy at the other's structure above its own minimum. Its phonon energy is from the cell's curvature along Q about that minimum, and its Huang–Rhys factor counts the phonons in its relaxation. A barrier on the curves is the least classical energy at which the two states meet, with the carrier at its band's edge. Tunnelling or a crossing off the line can make a real activation energy far lower, and a repulsive centre's field adds to it. Marcus's is (released − λ)²/4λ, for the mean relaxation energy λ, where the two are within twofold. A capture is inverted if it releases more than the final charge's relaxation energy. Light's energies are vertical ones, between the level and that band's edge. They're given where they lie in the gap and both charges keep the carrier on the defect, and don't show that it glows. A width is at half height, for a Gaussian. It takes one vibration along the line for all those in the cell, and so is narrower than they would give wherever soft and stiff ones both take part. A cross-section is for direct capture by many phonons alone, into one final structure, and is the coefficient over √(3kT/m), with the density-of-states mass. It leaves out capture through excited or hydrogen-like states, other vibrations, Auger capture and light, so a real one can be far larger. The carrier is taken to be in its band, though many oxides trap holes by themselves. A host's atom between the sites, with an empty site beside it, has sometimes just swung aside by about 1 Å, with its bonds whole. A small v is a vacancy.", "notes_with_values_in_HSE06_unless_they_name_another_method": ["Some of these results are doubtful; see the notes after them."], "band_gap_eV": {"HSE06": 1.09, "DD-r²SCAN": 1.1, "HISS": 1.35, "r²SCAN": 0.77}, "level_above_valence_band_eV": {"HSE06": 0.91, "DD-r²SCAN": 0.94, "HISS": 1.21, "r²SCAN": 0.72}, "distance_between_the_minima_u½Å": {"HSE06": 4.03, "DD-r²SCAN": 4.01, "HISS": 3.98, "r²SCAN": 3.99}, "longest_move_of_an_atom_Å": {"HSE06": 0.44, "DD-r²SCAN": 0.44, "HISS": 0.44, "r²SCAN": 0.43}, "states": [{"charge": 0, "net_spin_μB": 1, "structure_in_HSE06": "One B lies between the sites, with 2 Si at 1.95 to 1.96 Å and 1 Ge at 1.97 Å. Of the host's other atoms, these have drawn apart: Ge–Si from 2.40 to 3.32 Å.", "relaxation_energy_eV": {"HSE06": 0.26, "DD-r²SCAN": 0.26, "HISS": 0.3, "r²SCAN": 0.24}, "phonon_energy_meV": {"HSE06": 11, "DD-r²SCAN": 11, "HISS": 11, "r²SCAN": 10}, "Huang_Rhys_factor": {"HSE06": 24.0, "DD-r²SCAN": 24.0, "HISS": 26.0, "r²SCAN": 23.0}}, {"charge": -1, "net_spin_μB": 0, "structure_in_HSE06": "One Ge lies between the sites, with 1 B at 2.02 Å, 3 Si at 2.35 to 2.79 Å and 1 Ge at 3.00 Å. One B lies 0.98 Å from a 4-fold site of Ge, with 2 Si at 1.95 to 1.96 Å and 1 Ge at 2.02 Å. Those two atoms are 2.02 Å apart.", "relaxation_energy_eV": {"HSE06": 0.29, "DD-r²SCAN": 0.27, "HISS": 0.29, "r²SCAN": 0.23}, "phonon_energy_meV": {"HSE06": 15, "DD-r²SCAN": 15, "HISS": 16, "r²SCAN": 14}, "Huang_Rhys_factor": {"HSE06": 19.0, "DD-r²SCAN": 18.0, "HISS": 19.0, "r²SCAN": 16.0}}], "electron_capture": {"reaction": "B_i(0) + e⁻ → B_i(-1)", "centre": "neutral", "energy_released_eV": {"HSE06": 0.18, "DD-r²SCAN": 0.16, "HISS": 0.14, "r²SCAN": 0.06}, "barrier_on_the_curves_eV": {"HSE06": 0.01, "DD-r²SCAN": 0.01, "HISS": 0.03, "r²SCAN": 0.04}, "Marcus's_barrier_eV": {"HSE06": 0.01, "DD-r²SCAN": 0.01, "HISS": 0.02, "r²SCAN": 0.03}, "absorbed_light_that_frees_the_carrier_eV": {"HSE06": 0.44, "DD-r²SCAN": 0.42, "HISS": 0.43, "r²SCAN": 0.29}, "direct_multiphonon_cross_section_at_300_K_cm²": {"HSE06": 1.9e-14, "DD-r²SCAN": 1.8e-14, "HISS": 8.1e-15, "r²SCAN": 3.6e-15}, "its_range_among_the_hybrids_in_decades": 0.4, "in_HSE06": {"coupling_eV_per_u½Å": 0.021, "coupling_taken_at": "B_i(-1)", "Sommerfeld_factor_at_300_K": 1.0, "coefficient_at_300_K_cm³_per_s": 3.9e-07, "cross_section_cm²": {"150 K": 2.5e-14, "450 K": 1.5e-14}, "its_activation_energy_near_300_K_eV": -0.02}}, "hole_capture": {"reaction": "B_i(-1) + h⁺ → B_i(0)", "centre": "attractive", "energy_released_eV": {"HSE06": 0.91, "DD-r²SCAN": 0.94, "HISS": 1.21, "r²SCAN": 0.72}, "barrier_on_the_curves_eV": {"HSE06": "not found, as the level stops moving", "DD-r²SCAN": "not found, as the level stops moving", "HISS": "not found, as the level stops moving", "r²SCAN": "not found, as the level stops moving"}, "Marcus's_barrier_eV": {"HSE06": 0.37, "DD-r²SCAN": 0.43, "HISS": 0.73, "r²SCAN": 0.25}, "emitted_light_eV": {"HSE06": 0.65, "DD-r²SCAN": 0.68, "HISS": 0.92, "r²SCAN": 0.48}, "its_width_at_0_K_eV": {"HSE06": 0.11, "DD-r²SCAN": 0.12, "HISS": 0.13, "r²SCAN": 0.11}, "no_cross_section": "The curves give none."}, "agreement_between_methods": {"the_level_lies": {"in the gap's upper half": "HSE06, DD-r²SCAN, HISS and r²SCAN"}, "the_electron's_capture_is": {"not inverted": "HSE06, DD-r²SCAN, HISS and r²SCAN"}, "the_hole's_capture_is": {"inverted": "HSE06, DD-r²SCAN, HISS and r²SCAN"}, "range_of_λ_among_the_hybrids_as_percent_of_its_mean": 10}, "atoms_in_HSE06": {"orbital_that_takes_the_carrier": "By Löwdin's projections at x = 0.5 and one k-point, which can make like atoms differ, it has 41% on Ge1 (mostly p) and 6% on Si5 (mostly p), and 9% on the half of the atoms that is furthest from the defect.", "bonds_and_near_distances_that_change_most_Å_from_0_to_-1": ["Ge1–B1 1.968 → 2.016", "Ge2–Si5 2.458 → 2.499", "Ge1–Si4 2.319 → 2.351", "Ge1–Si3 2.319 → 2.350", "Ge3–Si3 2.371 → 2.360", "Ge4–Si3 2.377 → 2.387"], "columns": "atom | place at x = 0, in Å from the defect's middle | move to x = 1, in Å | moments at x = 0 and 1, in μB", "nearest_atoms": ["B1 | 0.00 0.00 0.00 | -0.11 -0.02 -0.02 | 0.03 0.00", "Si1 | 0.50 1.33 1.33 | -0.08 -0.03 -0.03 | 0.02 0.00", "Si2 | 0.58 -1.32 -1.33 | 0.03 0.01 0.01 | 0.03 0.00", "Ge1 | -1.93 -0.26 -0.26 | -0.04 -0.30 -0.31 | 0.38 0.00", "Si3 | -2.73 1.52 -1.51 | 0.04 -0.02 0.07 | 0.05 0.00", "Si4 | -2.73 -1.51 1.52 | 0.05 0.07 -0.03 | 0.05 0.00", "Ge2 | -1.06 -2.63 -2.63 | 0.00 0.04 0.04 | 0.04 0.00", "Ge3 | -3.96 2.85 0.02 | 0.02 0.00 0.01 | 0.03 0.00", "Ge4 | -3.99 0.02 -2.86 | 0.01 0.04 0.01 | 0.02 0.00", "Si5 | 0.27 -4.09 -4.09 | -0.02 0.00 0.00 | 0.03 0.00"]}, "curves_in_HSE06": {"columns": "x | Q in u½Å | the cell's energy in eV above its own minimum, of B_i(0) | of B_i(-1). Brackets mark a point that the curve leaves out, as one charge's electrons are changing their state there or before it, and a dash one that wasn't obtained.", "points": ["-2.75 | -11.09 | 1.739 | –", "-2.06 | -8.32 | 0.794 | –", "-1.38 | -5.55 | 0.292 | –", "-0.69 | -2.77 | 0.089 | (0.529)", "0.00 | 0.00 | 0.000 | 0.285", "0.25 | 1.01 | 0.016 | 0.181", "0.50 | 2.01 | 0.065 | 0.090", "0.75 | 3.02 | 0.148 | 0.025", "1.00 | 4.03 | 0.263 | 0.000", "1.60 | 6.46 | (0.623) | 0.195", "2.03 | 8.17 | (0.973) | 0.638", "2.46 | 9.90 | – | 1.440", "2.87 | 11.56 | – | 2.657"]}, "host_crystal": {"primitive_cell_Å": ["2.7734 -2.7734 0.0000", "-2.7734 0.0000 -2.7734", "2.7734 2.7734 0.0000"], "supercell_matrix": [[3, 6, 3], [3, 0, 3], [3, 0, -3]], "nearest_image_Å": 16.6, "means_over_directions_in_HSE06": {"optical_permittivity": 12.37, "static_permittivity": 12.4}, "masses_of_one_band_and_valley_in_HSE06": {"electron": {"density_of_states": 0.33, "harmonic_mean": 0.26}, "hole": {"density_of_states": 0.46, "harmonic_mean": 0.16}}}, "notes_on_the_results": {"notes_with_values_in_HSE06_unless_they_name_another_method": ["B_i(0) is never the lowest charge (a negative U), by at least 0.05 eV: +1 and -1 are equal at 0.67 eV from the valence band's edge.", "This B_i(-1) lies 0.29 eV above the lowest that was found at that charge, and so is metastable. The level between the two charges' lowest states is at 0.62 eV from the valence band's edge.", "At the other charge's structure B_i(-1) has a lower electronic state than the one whose values are given: by 0.10 eV in HSE06 (net spin 2 μB), 0.19 eV in DD-r²SCAN (net spin 2 μB), 0.17 eV in HISS (net spin 2 μB) and 0.14 eV in r²SCAN (net spin 2 μB).", "In HSE06, DD-r²SCAN, HISS and r²SCAN the level stops moving along the line before it reaches the valence band. An excited state, which an extended curve may follow, or other motions could still take it there, so this doesn't show that holes are captured slowly."]}, "run_times": ["HSE06 relaxation and search for lower electronic states in our DFT code, 4 runs (217 atoms): 35 to 47 s each on one H100.", "HSE06 in our DFT code: both charges' relaxations, the points of both curves, and the searches for lower electronic states (217 atoms): 536 s on one H100.", "HSE06 relaxation of the perfect supercell, and band edges in the primitive cell, in our DFT code (216 atoms): 20 s on one H200.", "HSE06 electron–phonon couplings with the band edges in our DFT code (217 atoms): 299 s on one H100.", "DD-r²SCAN in our DFT code: both charges' relaxations, the points of both curves, and the searches for lower electronic states (217 atoms): 710 s on one H100.", "DD-r²SCAN relaxation of the perfect supercell, and band edges in the primitive cell, in our DFT code (216 atoms): 28 s on one H200.", "HISS in our DFT code: both charges' relaxations, the points of both curves, and the searches for lower electronic states (217 atoms): 387 s on one H100.", "HISS relaxation of the perfect supercell, and band edges in the primitive cell, in our DFT code (216 atoms): 24 s on one H200.", "r²SCAN in our DFT code: both charges' relaxations, the points of both curves, and the searches for lower electronic states (217 atoms): 5,763 s on 32 vCPUs (Intel Xeon).", "r²SCAN relaxation of the perfect supercell, and band edges in the primitive cell, in our DFT code (216 atoms): 45 s on 32 vCPUs (AMD EPYC)."]}